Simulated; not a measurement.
{"formula": "Zr6NbZn", "space_group": "Fmmm", "property": "orbital make-up of the electronic states", "method": {"name": "r²SCAN, with Löwdin's projections of the states", "program": "our DFT code", "known_error": "In our tests on 61 crystals, our DFT code and VASP agreed within 0.05 eV on a centre and 1 point on a share nine times in ten, but another choice of orbitals often changes a share by 10 to 60% of itself, and typically moves a centre by 0.1 eV, or by 0.3 for an early metal's d and 0.7 for a metal's p."}, "notes": ["Our DFT code projects the states on free atoms' orbitals, made orthogonal by Löwdin's method, and our own script averages over energy, so counts and shares are approximate.", "A shell's centre is the mean energy of the middle 80% of its filled states, over all its element's atoms, and its marks are the means around their 10% and 90% points. Its count includes its share of the bonds, so a formally empty shell has one too.", "In our tests against measurement (in arXiv:1505.05245 and arXiv:2007.11150), r²SCAN put the d states of Zn and Cd 1.6 to 3.2 eV too high.", "Energies are from the Fermi level, and states are counted down to −17 eV. A shell may have gaps between its marks, so its centre is a mean and needn't be a level. Weight in a distant band can pull a mark far out, and the centre too.", "Densities of states are of both spins, and are converged to about 5%, except beside narrow peaks and in dips. Those at the Fermi level are averaged over about 0.1 eV, so beside a steep edge they take in its tail.", "The rest of the states lies in shells that aren't named, such as most elements' outer s, or in no orbital, as between the atoms. Most metals' empty p shells aren't projected on, so their neighbours' counts and shares take in part of that weight."], "caution": "The crystal's structure or ground state is in some doubt; see the notes after the results.", "structure": {"cell": {"a": 6.346, "b": 8.548, "c": 12.555}, "sites": [["Zr", "8i", 0, 0, 0.2539], ["Zr", "16j", 0.25, 0.25, 0.1173], ["Nb", "4a", 0, 0, 0], ["Zn", "4b", 0, 0, 0.5]], "relaxed_in": "r²SCAN", "starting_structure": "a calculated one from the Alexandria database"}, "values": {"filled_shells": {"Zr 4d": {"electrons_per_atom": 3.2, "centre_eV": -1.43, "lower_mark_eV": -2.9, "upper_mark_eV": -0.3}, "Nb 4d": {"electrons_per_atom": 4.4, "centre_eV": -1.5, "lower_mark_eV": -2.8, "upper_mark_eV": -0.4}, "Zn 3d": {"electrons_per_atom": 9.9, "centre_eV": -6.91, "lower_mark_eV": -7.0, "upper_mark_eV": -6.9}}, "states_at_the_fermi_level_per_eV_per_atom": 1.07, "mean_states_per_eV_per_atom_in_ranges_from_the_fermi_level": {"−1.5 to 0 eV": 1.17, "−0.3 to 0 eV": 1.13, "0 to 0.3 eV": 1.09, "0 to 1.5 eV": 1.06}, "shares_at_the_fermi_level_percent": {"Zr 4d": 70, "Nb 4d": 14, "the rest": 16}, "states_at_the_fermi_level_per_eV_per_atom_of_its_element": {"Zr 4d": 1.0, "Nb 4d": 1.16, "Zn 3d": 0.014}}, "ground_state": {"method": "r²SCAN", "program": "our DFT code", "energy_above_hull_meV_per_atom": 124, "magnetic_order": "none"}, "notes_on_the_results": {"notes": ["Within 1.5 eV of the Fermi level the density of states, per eV and atom and averaged over about 0.1 eV, is highest (1.42) at −0.35 eV. Within 1.5 eV of the Fermi level it is lowest (0.86) at +1.35 eV.", "The remaining notes are on the crystal's structure and ground state.", "Started from a learned potential's guess instead, DFT relaxes the crystal into another form, with space group I4/mmm and 21.23 Å³ per atom, which is 55 meV per atom lower, and which the energy above the hull doesn't count."]}, "run_times": {"this_property": ["Our DFT code, r²SCAN single point with density of states (8 atoms, 8×8×8 k-mesh, 14×14×14 k-mesh for the density of states): 29 s on 16 vCPUs (AMD EPYC)."]}}